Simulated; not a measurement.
{"material": "amorphous Hf₀.₆Zr₀.₄O₂ on SiGe", "family": "amorphous insulators on silicon, germanium and other cubic channels", "design": {"channel": "SiGe", "host": "Hf", "guest": "Zr", "share": 0.4, "nitrogen": 0}, "what": "one periodic stack of amorphous Hf₀.₆Zr₀.₄O₂ and SiGe(001), with two interfaces", "formula": "Hf24Zr16Ge44O96Si44", "method": "A stack is periodic, with two abrupt interfaces on SiGe(001), and has no native oxide, interlayer, hydrogen or fixed charge. The insulator has just enough extra anions to take the electrons of the faces' cut bonds. The channel is an unstrained, ordered cell of eight atoms, and not a random alloy. The insulator was melted and quenched between the faces by the learned potential PET-MAD, with every mass set to 25 u, under restraints that keep the channel whole, its back bonds free of anions, the anions apart and the film unpolarised. Then r²SCAN relaxed it for up to about eight steps at one k-point, with the channel's inner planes held, and lined up the two sides by the potentials at their atoms. The insulator's edges are medians over 6 cells of the glass alone, which PET-MAD quenched and r²SCAN relaxed. They are from PBE0 with 1/ε∞ of exact exchange, in one snapshot of PET-MAD's zero-point and 300 K vibrations. The channel's edges are HSE06's at r²SCAN's lattice, with the valence edge raised as spin–orbit coupling raises r²SCAN's. The code is our DFT code, but for the channel's lattice and spin–orbit shift and the glass's ε∞, which are VASP's.", "check_against_measurements": {"summary": "This method failed its check, against internal photoemission from one group on 12 channels and photoemission from seven groups on silicon. Between channels, a change in the insulator's conduction edge over the channel's valence edge was 0.68 eV off (root mean square), where 0.5 was allowed and predicting no change gives 0.70. A change of insulator was 0.69 eV off for electrons, against 0.64, and 0.87 for holes, against 0.92. Without silica, both were about twice as far off as predicting no change. Against internal photoemission, the conduction edges of insulators other than silica lay 0.5 eV too low on silicon, on average, and 0.5 eV too high on germanium. Barriers for holes were 0.7 eV too high on average, and Al₂O₃'s and HfO₂'s on silicon 0.9 to 2.3 eV too high. Nine of the alloy channels weren't compared, SiGe among them. The channel's gap, which the barrier for electrons subtracts, is unchecked, as are the density, the permittivity and the bonds.", "properties": {}}, "caveats": ["The potential feels no long-range field, and it sets where the ions near the interface end up, and so the interface's dipole. Melting eight pairs again in r²SCAN moved their mean barriers by up to 0.7 eV, and the standard errors leave that out.", "A stack has a gap if r²SCAN gives it over 0.3 eV at its one k-point. The others are averaged in, and the mean is unsound if they are the majority.", "By our own rule, a cell is partly crystallised if its cations' strongest Bragg peak is over half a perfect crystal's. Glassy ones have 0.15 to 0.4 of it, and some lie between.", "The hybrid's gaps of these glasses can miss those of real films by about 2 eV either way. Silica's is 9.9 eV against a measured 8.9 (Afanas'ev and Stesmans, 2000)."], "this_stack": {"electron_barrier_ev": 1.87, "hole_barrier_ev": 3.047, "r2scan_gap_at_one_k_point_ev": 0.712}, "mean_of_all_stacks": {"electron_barrier_ev": 1.803, "hole_barrier_ev": 3.114, "percent_with_a_gap": 90.0}, "partly_crystallised": false, "strongest_bragg_peak_of_the_cations": 0.246, "mean_atom_of_the_channel_faces": {"bonds_to_insulator_anions": 2.062, "bonds_to_insulator_cations": 0.0, "bonds_along_the_face": 0.0, "share_with_under_four_bonds": 0.062}, "largest_force_left_ev_angstrom": 0.33, "quench_ps": 13.8, "structure_from_learned_potential": {"lattice_angstrom": [[11.106, 0.0, 0.0], [0.0, 11.106, 0.0], [0.0, 0.0, 31.797]], "sites_fractional": [["Si", 0.0213, 0.0161, 0.4394], ["Ge", 0.2276, 0.2335, 0.4377], ["Si", 0.9762, 0.4955, 0.4398], ["Ge", 0.289, 0.791, 0.442], ["Si", 0.4929, 0.0073, 0.452], ["Ge", 0.7709, 0.2856, 0.437], ["Si", 0.5203, 0.5162, 0.4283], ["Ge", 0.7156, 0.7389, 0.4346], ["Si", 0.1117, 0.3791, 0.3965], ["Ge", 0.3853, 0.1236, 0.3971], ["Si", 0.1296, 0.8822, 0.3958], ["Ge", 0.3794, 0.6351, 0.3926], ["Si", 0.6273, 0.3786, 0.3887], ["Ge", 0.8813, 0.1245, 0.396], ["Si", 0.6028, 0.8858, 0.394], ["Ge", 0.878, 0.6346, 0.3945], ["Si", 0.0021, 0.2507, 0.3503], ["Ge", 0.2526, 0.0052, 0.3507], ["Si", 0.0089, 0.7534, 0.3514], ["Ge", 0.2431, 0.5024, 0.3523], ["Si", 0.5033, 0.2474, 0.35], ["Ge", 0.7439, 0.0004, 0.3522], ["Si", 0.5047, 0.754, 0.348], ["Ge", 0.7543, 0.5073, 0.3484], ["Si", 0.1223, 0.125, 0.3056], ["Ge", 0.3778, 0.375, 0.3056], ["Si", 0.1223, 0.625, 0.3056], ["Ge", 0.3778, 0.875, 0.3056], ["Si", 0.6223, 0.125, 0.3056], ["Ge", 0.8778, 0.375, 0.3056], ["Si", 0.6223, 0.625, 0.3056], ["Ge", 0.8778, 0.875, 0.3056], ["Si", 0.0027, 0.0, 0.262], ["Ge", 0.2472, 0.25, 0.262], ["Si", 0.0027, 0.5, 0.262], ["Ge", 0.2472, 0.75, 0.262], ["Si", 0.5027, 0.0, 0.262], ["Ge", 0.7472, 0.25, 0.262], ["Si", 0.5027, 0.5, 0.262], ["Ge", 0.7472, 0.75, 0.262], ["Si", 0.1223, 0.375, 0.2183], ["Ge", 0.3778, 0.125, 0.2183], ["Si", 0.1223, 0.875, 0.2183], ["Ge", 0.3778, 0.625, 0.2183], ["Si", 0.6223, 0.375, 0.2183], ["Ge", 0.8778, 0.125, 0.2183], ["Si", 0.6223, 0.875, 0.2183], ["Ge", 0.8778, 0.625, 0.2183], ["Si", 0.0027, 0.25, 0.1746], ["Ge", 0.2472, 0.0, 0.1746], ["Si", 0.0027, 0.75, 0.1746], ["Ge", 0.2472, 0.5, 0.1746], ["Si", 0.5027, 0.25, 0.1746], ["Ge", 0.7472, 0.0, 0.1746], ["Si", 0.5027, 0.75, 0.1746], ["Ge", 0.7472, 0.5, 0.1746], ["Si", 0.1223, 0.125, 0.131], ["Ge", 0.3778, 0.375, 0.131], ["Si", 0.1223, 0.625, 0.131], ["Ge", 0.3778, 0.875, 0.131], ["Si", 0.6223, 0.125, 0.131], ["Ge", 0.8778, 0.375, 0.131], ["Si", 0.6223, 0.625, 0.131], ["Ge", 0.8778, 0.875, 0.131], ["Si", 0.0066, 0.9957, 0.0883], ["Ge", 0.2511, 0.2471, 0.0888], ["Si", 0.9996, 0.5026, 0.0874], ["Ge", 0.2531, 0.7487, 0.0872], ["Si", 0.5062, 0.9986, 0.0856], ["Ge", 0.7508, 0.2481, 0.0844], ["Si", 0.5069, 0.4921, 0.0873], ["Ge", 0.7503, 0.7517, 0.0859], ["Si", 0.1241, 0.3749, 0.048], ["Ge", 0.4025, 0.151, 0.0451], ["Si", 0.1278, 0.8764, 0.044], ["Ge", 0.3906, 0.623, 0.0459], ["Si", 0.6178, 0.3696, 0.0391], ["Ge", 0.8963, 0.1235, 0.0438], ["Si", 0.635, 0.878, 0.0396], ["Ge", 0.8877, 0.6352, 0.0414], ["Si", 0.0274, 0.2433, 0.0015], ["Ge", 0.2484, 0.0316, 0.0092], ["Si", 0.0381, 0.7363, 0.9978], ["Ge", 0.2371, 0.5152, 0.0065], ["Si", 0.5605, 0.237, 0.9811], ["Ge", 0.7634, 0.0233, 0.9938], ["Si", 0.5276, 0.7285, 0.0021], ["Ge", 0.7324, 0.524, 0.0021], ["Zr", 0.326, 0.1731, 0.5372], ["Zr", 0.2129, 0.5805, 0.7215], ["Hf", 0.2191, 0.5021, 0.8993], ["O", 0.1869, 0.1941, 0.7286], ["Zr", 0.6609, 0.6924, 0.5367], ["O", 0.8352, 0.5313, 0.7757], ["O", 0.635, 0.0249, 0.4649], ["O", 0.2314, 0.6499, 0.7844], ["O", 0.8358, 0.5822, 0.5475], ["O", 0.5749, 0.485, 0.7819], ["O", 0.7171, 0.6794, 0.7135], ["O", 0.2256, 0.2652, 0.5803], ["O", 0.0592, 0.0154, 0.6673], ["Hf", 0.2719, 0.1743, 0.9265], ["Hf", 0.5325, 0.3141, 0.6046], ["Hf", 0.3264, 0.225, 0.763], ["Zr", 0.5725, 0.1254, 0.6848], ["O", 0.6163, 0.0139, 0.7396], ["O", 0.0338, 0.088, 0.5565], ["O", 0.649, 0.267, 0.939], ["Zr", 0.0822, 0.2724, 0.8502], ["O", 0.9413, 0.7441, 0.7412], ["Zr", 0.0498, 0.2492, 0.5801], ["O", 0.9746, 0.1282, 0.8233], ["Zr", 0.0873, 0.7727, 0.7804], ["O", 0.8394, 0.0429, 0.9444], ["O", 0.1958, 0.1683, 0.8087], ["O", 0.0899, 0.5864, 0.5886], ["Hf", 0.3186, 0.7101, 0.8365], ["O", 0.3017, 0.7331, 0.5866], ["O", 0.6815, 0.8162, 0.7787], ["O", 0.315, 0.996, 0.5505], ["O", 0.4803, 0.2852, 0.5415], ["O", 0.5883, 0.1079, 0.5826], ["Hf", 0.7846, 0.3681, 0.6446], ["Zr", 0.9153, 0.669, 0.5972], ["Zr", 0.8491, 0.3318, 0.7601], ["O", 0.1212, 0.1159, 0.4514], ["O", 0.9462, 0.2564, 0.6337], ["O", 0.6065, 0.761, 0.8978], ["O", 0.8014, 0.4301, 0.8717], ["O", 0.7623, 0.7766, 0.5865], ["Hf", 0.0122, 0.7553, 0.8922], ["O", 0.0512, 0.5241, 0.7187], ["O", 0.166, 0.7532, 0.7155], ["O", 0.4863, 0.7081, 0.8107], ["O", 0.6262, 0.6371, 0.9795], ["O", 0.8509, 1.0, 0.6134], ["Zr", 0.6758, 0.9518, 0.5973], ["O", 0.423, 0.4634, 0.5929], ["O", 0.764, 0.4826, 0.9489], ["O", 0.8563, 0.9491, 0.7034], ["O", 0.4927, 0.2085, 0.7361], ["Hf", 0.582, 0.1499, 0.8903], ["Zr", 0.4421, 0.4848, 0.5252], ["O", 0.6297, 0.1193, 1.0], ["O", 0.0435, 0.568, 0.4774], ["O", 0.4535, 0.1003, 0.4924], ["O", 0.6153, 0.4044, 0.6491], ["O", 0.8852, 0.6359, 0.8952], ["O", 0.623, 0.9462, 0.6621], ["O", 0.7184, 0.2377, 0.7813], ["O", 0.2624, 0.5337, 0.5364], ["O", 0.5229, 0.2513, 0.838], ["Zr", 0.9293, 0.9539, 0.5425], ["O", 0.9593, 0.3583, 0.5451], ["O", 0.3359, 0.3861, 0.7861], ["O", 0.3961, 0.0722, 0.7943], ["O", 0.0059, 0.7845, 0.553], ["O", 0.7239, 0.3242, 0.5822], ["Zr", 0.3796, 0.8323, 0.541], ["Zr", 0.1217, 0.6466, 0.5258], ["O", 0.8599, 0.5341, 0.6386], ["O", 0.7578, 0.0107, 0.5382], ["O", 0.8186, 0.4199, 0.706], ["Hf", 0.9022, 0.098, 0.6632], ["O", 0.5857, 0.0039, 0.9267], ["O", 0.0691, 0.944, 0.7548], ["O", 0.343, 0.536, 0.8562], ["O", 0.9402, 0.9006, 0.87], ["O", 0.0628, 0.4614, 0.8715], ["O", 0.0026, 0.7969, 0.9539], ["Hf", 0.4422, 0.9105, 0.9246], ["O", 0.6237, 0.6066, 0.4466], ["O", 0.9805, 0.368, 0.805], ["O", 0.5652, 0.4908, 0.8797], ["O", 0.9511, 0.7334, 0.6583], ["O", 0.7588, 0.1739, 0.878], ["O", 0.461, 0.1999, 0.6455], ["O", 0.3935, 0.0851, 0.887], ["Hf", 0.478, 0.4271, 0.8284], ["O", 0.203, 0.8623, 0.8231], ["O", 0.2391, 0.3145, 0.8872], ["Hf", 0.9141, 0.5302, 0.8372], ["O", 0.9301, 0.1921, 0.7287], ["O", 0.7332, 0.1906, 0.6701], ["Hf", 0.8193, 0.3208, 0.921], ["O", 0.4018, 0.8641, 0.8642], ["Hf", 0.7925, 0.4106, 0.5313], ["O", 0.4387, 0.2222, 0.9516], ["Hf", 0.2813, 0.0204, 0.8406], ["O", 0.1314, 0.6271, 0.9874], ["Hf", 0.0579, 0.1173, 0.7637], ["Hf", 0.6778, 0.6254, 0.7761], ["O", 0.9637, 0.9566, 0.4809], ["Hf", 0.6924, 0.5952, 0.8996], ["O", 0.2566, 0.2676, 0.4907], ["Hf", 0.8884, 0.5967, 0.7024], ["O", 0.4756, 0.6671, 0.5227], ["O", 0.3032, 0.9983, 0.9563], ["O", 0.4095, 0.8862, 0.4674], ["O", 0.1461, 0.1643, 0.9794], ["O", 0.8667, 0.4111, 0.461], ["Zr", 0.6007, 0.8234, 0.8393], ["O", 0.6102, 0.0125, 0.8391], ["O", 0.9328, 0.3141, 0.9722], ["O", 0.6278, 0.5039, 0.5332], ["O", 0.4468, 0.4441, 0.4641], ["O", 0.274, 0.4586, 0.9563], ["O", 0.4383, 0.7833, 0.967], ["Zr", 0.624, 0.1309, 0.519], ["Hf", 0.9056, 0.069, 0.8842], ["Hf", 0.7058, 0.8687, 0.7172], ["O", 0.9765, 0.2345, 0.899], ["O", 0.161, 0.0858, 0.8846], ["O", 0.0095, 0.6856, 0.828], ["Hf", 0.5825, 0.1252, 0.7888], ["O", 0.2814, 0.5508, 0.6664], ["O", 0.7252, 0.6549, 0.8371], ["O", 0.7186, 0.2699, 0.4919], ["O", 0.5556, 0.8525, 0.5601], ["O", 0.7408, 0.7687, 0.489], ["Hf", 0.273, 0.5667, 0.6037], ["O", 0.2368, 0.7625, 0.496], ["O", 0.1923, 0.6864, 0.8892], ["Hf", 0.0245, 0.8613, 0.6946]]}, "structure_after_r2scan": {"lattice_angstrom": [[11.106, 0.0, 0.0], [0.0, 11.106, 0.0], [0.0, 0.0, 31.797]], "sites_fractional": [["Si", 0.0214, 0.0156, 0.4378], ["Ge", 0.2258, 0.2308, 0.4433], ["Si", 0.9648, 0.4826, 0.4371], ["Ge", 0.2799, 0.7803, 0.4345], ["Si", 0.4805, 0.9938, 0.4453], ["Ge", 0.7609, 0.2778, 0.435], ["Si", 0.5217, 0.5132, 0.4299], ["Ge", 0.7169, 0.7356, 0.4355], ["Si", 0.1106, 0.3709, 0.3981], ["Ge", 0.3761, 0.1271, 0.3975], ["Si", 0.127, 0.8837, 0.3929], ["Ge", 0.3807, 0.6284, 0.3917], ["Si", 0.6261, 0.3792, 0.3878], ["Ge", 0.8786, 0.1239, 0.3959], ["Si", 0.6006, 0.8777, 0.3935], ["Ge", 0.875, 0.6316, 0.3942], ["Si", 0.0002, 0.2485, 0.3501], ["Ge", 0.2523, 0.0063, 0.3492], ["Si", 0.0055, 0.7521, 0.3504], ["Ge", 0.2417, 0.4968, 0.3523], ["Si", 0.4994, 0.2471, 0.3499], ["Ge", 0.7428, 0.9965, 0.3519], ["Si", 0.5023, 0.7496, 0.347], ["Ge", 0.753, 0.5058, 0.3473], ["Si", 0.1223, 0.125, 0.3056], ["Ge", 0.3778, 0.375, 0.3056], ["Si", 0.1223, 0.625, 0.3056], ["Ge", 0.3778, 0.875, 0.3056], ["Si", 0.6223, 0.125, 0.3056], ["Ge", 0.8778, 0.375, 0.3056], ["Si", 0.6223, 0.625, 0.3056], ["Ge", 0.8778, 0.875, 0.3056], ["Si", 0.0027, 0.0, 0.262], ["Ge", 0.2472, 0.25, 0.262], ["Si", 0.0027, 0.5, 0.262], ["Ge", 0.2472, 0.75, 0.262], ["Si", 0.5027, 0.0, 0.262], ["Ge", 0.7472, 0.25, 0.262], ["Si", 0.5027, 0.5, 0.262], ["Ge", 0.7472, 0.75, 0.262], ["Si", 0.1223, 0.375, 0.2183], ["Ge", 0.3778, 0.125, 0.2183], ["Si", 0.1223, 0.875, 0.2183], ["Ge", 0.3778, 0.625, 0.2183], ["Si", 0.6223, 0.375, 0.2183], ["Ge", 0.8778, 0.125, 0.2183], ["Si", 0.6223, 0.875, 0.2183], ["Ge", 0.8778, 0.625, 0.2183], ["Si", 0.0027, 0.25, 0.1746], ["Ge", 0.2472, 0.0, 0.1746], ["Si", 0.0027, 0.75, 0.1746], ["Ge", 0.2472, 0.5, 0.1746], ["Si", 0.5027, 0.25, 0.1746], ["Ge", 0.7472, 0.0, 0.1746], ["Si", 0.5027, 0.75, 0.1746], ["Ge", 0.7472, 0.5, 0.1746], ["Si", 0.1223, 0.125, 0.131], ["Ge", 0.3778, 0.375, 0.131], ["Si", 0.1223, 0.625, 0.131], ["Ge", 0.3778, 0.875, 0.131], ["Si", 0.6223, 0.125, 0.131], ["Ge", 0.8778, 0.375, 0.131], ["Si", 0.6223, 0.625, 0.131], ["Ge", 0.8778, 0.875, 0.131], ["Si", 0.0032, 0.9998, 0.0872], ["Ge", 0.246, 0.2494, 0.0876], ["Si", 0.9969, 0.5046, 0.0872], ["Ge", 0.2505, 0.7479, 0.088], ["Si", 0.5052, 0.0007, 0.0862], ["Ge", 0.7479, 0.2507, 0.0844], ["Si", 0.5029, 0.4949, 0.0874], ["Ge", 0.7499, 0.7511, 0.0863], ["Si", 0.1172, 0.3775, 0.0463], ["Ge", 0.3947, 0.1456, 0.0428], ["Si", 0.1206, 0.8688, 0.0438], ["Ge", 0.3849, 0.6243, 0.0455], ["Si", 0.6131, 0.3737, 0.0389], ["Ge", 0.8901, 0.1283, 0.042], ["Si", 0.6325, 0.879, 0.0416], ["Ge", 0.8802, 0.6318, 0.0399], ["Si", 0.0098, 0.2577, 0.9986], ["Ge", 0.2678, 0.9945, 0.0112], ["Si", 0.029, 0.7314, 0.9969], ["Ge", 0.233, 0.5162, 0.0056], ["Si", 0.5397, 0.2355, 0.9847], ["Ge", 0.7498, 0.0241, 0.9955], ["Si", 0.5206, 0.7371, 0.004], ["Ge", 0.7193, 0.529, 0.9999], ["Zr", 0.3233, 0.1285, 0.5408], ["Zr", 0.1954, 0.5896, 0.7171], ["Hf", 0.1996, 0.494, 0.8997], ["O", 0.1584, 0.1828, 0.7289], ["Zr", 0.6225, 0.6481, 0.5261], ["O", 0.8165, 0.5211, 0.7788], ["O", 0.6205, 0.0226, 0.4608], ["O", 0.2001, 0.6491, 0.7814], ["O", 0.7944, 0.5588, 0.5465], ["O", 0.5548, 0.4841, 0.7787], ["O", 0.7045, 0.6703, 0.7101], ["O", 0.1826, 0.1894, 0.5748], ["O", 0.0119, 0.0074, 0.6577], ["Hf", 0.2487, 0.1671, 0.9288], ["Hf", 0.5238, 0.3399, 0.6004], ["Hf", 0.2992, 0.2168, 0.7622], ["Zr", 0.5505, 0.1182, 0.6819], ["O", 0.6152, 0.0199, 0.7379], ["O", 0.9597, 0.0247, 0.5568], ["O", 0.6295, 0.2749, 0.9428], ["Zr", 0.0601, 0.2585, 0.8533], ["O", 0.9226, 0.7342, 0.7376], ["Zr", 0.0059, 0.1813, 0.5787], ["O", 0.9495, 0.1161, 0.8252], ["Zr", 0.0592, 0.772, 0.778], ["O", 0.8163, 0.0347, 0.9446], ["O", 0.1721, 0.1631, 0.8092], ["O", 0.0609, 0.5702, 0.5845], ["Hf", 0.2814, 0.7046, 0.8356], ["O", 0.2601, 0.709, 0.5724], ["O", 0.6256, 0.8009, 0.7709], ["O", 0.2876, 0.955, 0.5422], ["O", 0.4683, 0.2601, 0.5417], ["O", 0.5081, 0.0452, 0.5682], ["Hf", 0.7683, 0.363, 0.6456], ["Zr", 0.8925, 0.6567, 0.5916], ["Zr", 0.8235, 0.3275, 0.7606], ["O", 0.1198, 0.1089, 0.4579], ["O", 0.9142, 0.2383, 0.633], ["O", 0.5684, 0.7658, 0.8964], ["O", 0.7757, 0.4315, 0.8695], ["O", 0.7665, 0.7905, 0.5793], ["Hf", 0.9855, 0.7538, 0.8906], ["O", 0.0385, 0.5244, 0.7132], ["O", 0.1448, 0.7603, 0.7119], ["O", 0.4426, 0.6965, 0.8094], ["O", 0.6144, 0.6464, 0.9788], ["O", 0.7508, 0.0312, 0.6247], ["Zr", 0.6334, 0.9316, 0.5927], ["O", 0.3849, 0.4496, 0.5883], ["O", 0.7417, 0.4908, 0.9458], ["O", 0.824, 0.9293, 0.7009], ["O", 0.4579, 0.1902, 0.7312], ["Hf", 0.5457, 0.1685, 0.8948], ["Zr", 0.3943, 0.4333, 0.5182], ["O", 0.6153, 0.1165, 0.9996], ["O", 0.0264, 0.5526, 0.4759], ["O", 0.4295, 0.0803, 0.4871], ["O", 0.6066, 0.4306, 0.6441], ["O", 0.8574, 0.6357, 0.8914], ["O", 0.5669, 0.9284, 0.6628], ["O", 0.6882, 0.2421, 0.7816], ["O", 0.227, 0.4982, 0.5328], ["O", 0.4962, 0.2527, 0.8372], ["Zr", 0.8693, 0.8969, 0.5269], ["O", 0.9281, 0.3057, 0.5438], ["O", 0.3184, 0.38, 0.7828], ["O", 0.3732, 0.0676, 0.7942], ["O", 0.9795, 0.7524, 0.5425], ["O", 0.7058, 0.3016, 0.5838], ["Zr", 0.3638, 0.7993, 0.5311], ["Zr", 0.1099, 0.6353, 0.5214], ["O", 0.848, 0.5234, 0.6353], ["O", 0.7172, 0.9985, 0.539], ["O", 0.808, 0.4198, 0.7056], ["Hf", 0.8579, 0.0955, 0.6683], ["O", 0.5725, 0.0111, 0.9228], ["O", 0.0355, 0.9423, 0.7509], ["O", 0.3135, 0.5277, 0.8538], ["O", 0.9092, 0.8977, 0.8701], ["O", 0.0401, 0.448, 0.873], ["O", 0.9859, 0.7877, 0.9529], ["Hf", 0.4388, 0.905, 0.9207], ["O", 0.6215, 0.6013, 0.4555], ["O", 0.9605, 0.3511, 0.805], ["O", 0.5412, 0.4938, 0.8771], ["O", 0.9344, 0.727, 0.6525], ["O", 0.7224, 0.1788, 0.8788], ["O", 0.4699, 0.2049, 0.6359], ["O", 0.3754, 0.0791, 0.8864], ["Hf", 0.4544, 0.4283, 0.8253], ["O", 0.1719, 0.8623, 0.8216], ["O", 0.2185, 0.3079, 0.8885], ["Hf", 0.902, 0.5184, 0.8376], ["O", 0.9008, 0.1804, 0.7307], ["O", 0.7039, 0.209, 0.6801], ["Hf", 0.7944, 0.3256, 0.9203], ["O", 0.3703, 0.8593, 0.8622], ["Hf", 0.7722, 0.3817, 0.5319], ["O", 0.4262, 0.2193, 0.9489], ["Hf", 0.2609, 0.0151, 0.8412], ["O", 0.1258, 0.626, 0.986], ["Hf", 0.0304, 0.1115, 0.7662], ["Hf", 0.6636, 0.6175, 0.7727], ["O", 0.9434, 0.9381, 0.4712], ["Hf", 0.6652, 0.6013, 0.897], ["O", 0.2732, 0.268, 0.4953], ["Hf", 0.8748, 0.5937, 0.6967], ["O", 0.4406, 0.6234, 0.5122], ["O", 0.2901, 0.9913, 0.9554], ["O", 0.4005, 0.8683, 0.4618], ["O", 0.1212, 0.1919, 0.9729], ["O", 0.855, 0.4002, 0.4585], ["Zr", 0.5617, 0.8138, 0.8336], ["O", 0.5923, 0.9965, 0.8319], ["O", 0.9088, 0.3285, 0.9713], ["O", 0.5883, 0.4633, 0.537], ["O", 0.4441, 0.4218, 0.4582], ["O", 0.2721, 0.4633, 0.955], ["O", 0.4311, 0.8037, 0.9715], ["Zr", 0.5954, 0.1167, 0.5151], ["Hf", 0.8623, 0.0649, 0.8838], ["Hf", 0.6653, 0.8603, 0.7122], ["O", 0.9437, 0.2238, 0.8994], ["O", 0.1428, 0.0845, 0.8848], ["O", 0.9859, 0.6808, 0.8261], ["Hf", 0.5591, 0.1192, 0.7878], ["O", 0.2623, 0.5619, 0.6611], ["O", 0.6869, 0.6665, 0.8343], ["O", 0.7, 0.2577, 0.4885], ["O", 0.5344, 0.7903, 0.5573], ["O", 0.7387, 0.7666, 0.4907], ["Hf", 0.2393, 0.5517, 0.5992], ["O", 0.2235, 0.7387, 0.486], ["O", 0.1629, 0.6765, 0.8882], ["Hf", 0.9965, 0.8586, 0.69]]}, "definitions": "The barrier for holes is the channel's valence edge less the insulator's, and that for electrons is the insulator's conduction edge less the channel's. By our own rule, the glass's valence edge passes over one filled level for every 20 anions, which in oxides usually puts it 0.2 to 0.7 eV under the highest, and with nitrogen can put it further. Its conduction edge passes over up to as many empty levels that are spread over fewer than ten atoms.", "run_times": ["r²SCAN and HSE06 on the channel's crystal in our DFT code (8 atoms): 40 s on 16 vCPUs (AMD EPYC).", "melt, quench and vibrations of the glass with PET-MAD, 6 runs (99 atoms): 1,323 to 3,395 s each on 4 vCPUs (AMD EPYC, Intel Xeon).", "r²SCAN relaxation of the glass in our DFT code, 6 runs (99 atoms): 97 to 280 s each on 16 vCPUs (AMD EPYC, Intel Xeon).", "levels of the glass in our DFT code, once with HSE06 and twice with dielectric-dependent PBE0, 6 runs (99 atoms): 339 to 911 s each on 16 vCPUs (AMD EPYC, Intel Xeon).", "melt and quench of the insulator on the channel with PET-MAD, 10 runs (224 atoms): 705 to 1,333 s each on 16 vCPUs (AMD EPYC, Intel Xeon).", "r²SCAN relaxation of the stack in our DFT code, 10 runs (224 atoms): 188 to 501 s each on 16 vCPUs (AMD EPYC, Intel Xeon)."]}